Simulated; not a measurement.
{"formula": "SmCo3B2", "space_group": "P6/mmm", "property": "altermagnetism and spin splitting", "method": {"name": "r²SCAN", "program": "our DFT code", "known_error": "Its classing of a given order agreed with a second analysis for all 137 antiferromagnets in our tests, so it is as sure as the calculated order and structure."}, "notes": ["The class leaves out the moments of the 4f electrons that are held in the core, and so holds only while those have no order of their own.", "The remaining notes are on the crystal's structure and ground state.", "Sm is calculated as trivalent, with its 4f electrons held in the core, so their moment and levels are left out. Its PAW file is pslibrary's, regenerated with an added f projector that was set by agreement with VASP.", "r²SCAN puts the magnetic metals Cr, Fe and Co too low in energy beside many of their compounds, so one that has been made can seem unstable, most of all where that element is among its competing phases.", "r²SCAN can give a metal moments that are too large, or that the real one lacks, and can choose the wrong order."], "values": {"is_altermagnet_without_4f_moments": false, "largest_spin_moment_within_a_sphere_without_4f_moments_μB": 0.66}, "structure": {"cell": {"a": 5.088, "c": 2.943}, "sites": [["Sm", "1a", 0, 0, 0], ["Co", "3g", 0.5, 0, 0.5], ["B", "2c", "1/3", "2/3", 0]], "relaxed_in": "r²SCAN", "starting_structure": "a measured one from the Crystallography Open Database"}, "ground_state": {"method": "r²SCAN", "program": "our DFT code", "energy_above_hull_meV_per_atom": 55, "magnetic_order_without_4f_moments": "antiferromagnetic"}, "notes_on_the_results": {"notes": ["In the calculated order, spins are opposed in 2/3 of the Co–Co pairs at 2.54 Å and in none at 2.94 Å. The real crystal's pattern can be another.", "It isn't an altermagnet, since a translation takes one spin's atoms to the other's, which makes the two spins' bands the same at every k-point. None of the orders that were searched is one."]}}